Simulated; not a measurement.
{"formula": "Ba5PuN4H2", "space_group": "Amm2", "property": "relaxed structure and formation energy", "method": {"name": "r²SCAN", "program": "dft", "known_error": "On compounds of Pa to Cm in our tests, with or without rVV10, it missed over 50 measured formation enthalpies by 0.07 to 0.08 eV per atom and 147 volumes by 2.2% on average."}, "notes": ["A learned potential took the relaxation's first steps, and DFT finished it. No distortion of lower symmetry was looked for, except any that an order of spins or orbitals brings, so the crystal may be unstable against one.", "The values with spin–orbit coupling rest on a further run, with no atom moved and the spins started along c. All the others leave it out. With Pa to Cm we haven't tested the coupling's effect on the formation energy against measurement, and it can differ much between functionals and between programs.", "The hull is built from a list of measured and predicted phases of these elements, in the same method. Most of those were relaxed by a learned potential and then loosely by DFT, which in a few left the potential's cell as it was.", "In our tests the cohesive energies of Th to Cm missed by up to 1 eV per atom.", "The density takes Pu's mass number as 244.", "A label such as Ba1 counts that element's sites, in the structure's order.", "The formation energy is relative to bcc Ba, distorted δ-Pu (not its usual form, antiferromagnetic in r²SCAN, unlike the real metal), N₂ molecules and H₂ molecules.", "Our list of phases has no other structure of this formula, so none was compared.", "A partly filled 5f shell has several states in r²SCAN, and a calculation can end in one that is up to 0.1 eV per atom above the lowest, with another gap and another ranking of the magnetic orders.", "The moments on plutonium are the spins alone, without the orbital moment, which opposes the spin and is usually as large or larger. The real moments on plutonium, and their order, may be quite different, or they may vanish.", "Plutonium has no stable isotope, so this crystal is radioactive.", "With spin–orbit coupling a gap in r²SCAN is usually too narrow, so it needn't be nearer the real one than the gap without.", "r²SCAN can choose the wrong magnetic order, or give one to a crystal that really has none."], "values": {"formation_energy_eV_per_atom": -0.822, "energy_above_hull_meV_per_atom": 30, "cohesive_energy_eV_per_atom": 3.93, "band_gap_eV": 1.2, "gap_is_direct": false, "least_direct_gap_eV": 1.3, "density_g_per_cm3": 5.84, "volume_Å3_per_atom": 23.41, "magnetic_order": "ferromagnetic", "kind_of_order_is_decided_in_this_method": true, "net_moment_μB_per_formula_unit": 4.0, "formation_energy_with_spin_orbit_eV_per_atom": -0.841, "band_gap_with_spin_orbit_eV": 1.04, "dimensions_of_bonding": 3, "is_polar": true, "nearest_neighbours_Å": {"Pu–N": 2.2, "Ba–N": 2.56, "Ba–H": 2.83}, "neighbours": {"Ba1": "2 N at 2.56 Å (119° apart) and 2 H at 2.83 Å [BaN₂H₂ tetrahedron, uneven bonds, angles 107 to 119°]", "Ba2": "3 N (1 at 2.65, 1 at 2.69 and 1 at 2.73 Å) and 2 H at 2.87 and 2.94 Å", "Pu": "4 N (2 at 2.20 and 2 at 2.21 Å) [PuN₄ tetrahedron]", "N1": "1 Pu at 2.21 Å and 3 Ba (1 at 2.56 and 2 at 2.65 Å)", "N2": "1 Pu at 2.20 Å and 4 Ba (2 at 2.69 and 2 at 2.73 Å)", "H": "5 Ba (1 at 2.83, 2 at 2.87 and 2 at 2.94 Å)"}, "shortest_distances_of_other_pairs_Å": {"Ba–Ba": 3.48, "Ba–Pu": 3.9}, "lowest_mixture_of_other_formulas": [{"formula": "Ba2NH", "space_group": "P-3m1", "share_of_atoms": 0.667, "formation_energy_eV_per_atom": -0.68, "structure_is_from": "OQMD"}, {"formula": "BaPuN2", "space_group": "P6_3/mmc", "share_of_atoms": 0.333, "formation_energy_eV_per_atom": -1.197, "structure_is_by_analogy": true}], "energy_above_that_mixture_meV_per_atom": 30}, "structure": {"cell": {"a": 7.964, "b": 10.868, "c": 6.491}, "sites": [["Ba", "2a", 0, 0, 0], ["Ba", "8f", 0.2815, 0.1791, 0.4764], ["Pu", "2b", 0.5, 0, 0.9979], ["N", "4c", 0.2771, 0, 0.1997], ["N", "4e", 0.5, 0.1643, 0.8], ["H", "4d", 0, 0.2119, 0.7473]], "relaxed_in": "r²SCAN", "before_relaxation": {"source": "a calculated one from the Alexandria database", "space_group": "Amm2", "cell": {"a": 7.997, "b": 11.048, "c": 6.521}, "sites": [["Ba", "2a", 0, 0, 0], ["Ba", "8f", 0.2801, 0.1783, 0.4817], ["Pu", "2b", 0.5, 0, 0.9996], ["N", "4c", 0.281, 0, 0.2017], ["N", "4e", 0.5, 0.1625, 0.8085], ["H", "4d", 0, 0.2111, 0.7546]]}}, "notes_on_the_results": {"notes": ["Through its 2 N and 2 H, Ba1 shares corners with 12 Ba (Ba–H/N–Ba 92 to 111°) and 2 Pu. Through its 3 N and 2 H, Ba2 shares edges with 4 Ba, and corners with 8 Ba (Ba–N/H–Ba 92 to 163°) and 3 Pu. Through its 4 N, Pu shares corners with 14 Ba.", "The Ba₂NH in the mixture lies 13 meV per atom below a measured form, which is in space group R-3m (COD 4030485).", "The band gap is indirect, from the zone-boundary point k = (0.5, 0, 0) to the zone-boundary point k = (0.5, 1, 0). Both edges of the gap belong to the majority spin. The least direct gap within one spin lies at a point near k = (0, 0.33, 0.07). r²SCAN puts the filled 5f levels of plutonium too high and the empty ones too low, so the real gap may be much wider than r²SCAN's. Here k is in the reciprocal axes of the conventional cell."]}, "run_times": {"relaxation_and_ground_state": ["The learned potential PET-OMat, first guess at the structure, which DFT may not use (12 atoms): 6 s on 4 vCPUs (AMD EPYC).", "r²SCAN single point, 8 runs (spin-polarised): from 51 s to 93 s (both of those: 24 atoms, 24 k-points, light settings) on 4 vCPUs (Intel Xeon), summing to 8.6 min.", "r²SCAN single point, 7 runs (spin-polarised): from 20 s (24 atoms, 32 k-points, light settings) to 3.9 min (48 atoms, 48 k-points) on 16 vCPUs (Intel Xeon), summing to 9.2 min.", "r²SCAN relaxation (12 atoms, 45 k-points, spin-polarised, 9 steps): 54 s on 16 vCPUs (Intel Xeon).", "r²SCAN single point with band energies, 3 runs (12 atoms, 192 k-points, spin-polarised): from 37 s (bands at 10 k-points) to 68 s (bands at 56 k-points) on 16 vCPUs (Intel Xeon), summing to 2.8 min.", "r²SCAN single point with band energies (12 atoms, 24 k-points, bands at 15 k-points, spin-polarised): 56 s on 4 vCPUs (Intel Xeon).", "r²SCAN+SOC single point with band energies, 2 runs (12 atoms, 24 k-points): 2.3 min (bands at 15 k-points) and 8.4 min (with a search for the band edges over many further k-points) on 16 vCPUs (Intel Xeon).", "Together these used 6.9 vCPU-hours."]}}